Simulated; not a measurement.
{"formula": "K3NaV2Cl9", "space_group": "C2/m", "property": "Bader charges", "method": {"name": "r²SCAN+U+rVV10 (U = 1 eV on V), with Bader's analysis of the density", "program": "our DFT code", "known_error": "In our tests on over 100 crystals, our DFT code's and VASP's mean charges of an element differed by 0.01 e in the median, and by about 0.3 e at most, in perchlorates, where our DFT code's match a calculation with all the electrons."}, "notes": ["A Bader charge is not an oxidation state: in a salt it's usually smaller, and in an alloy it also counts how the atoms share the space.", "Our own script averages the atoms' charges, and gives any maximum of the density on a bond between two like atoms of a non-metal or metalloid to those atoms.", "The remaining notes are on the crystal's structure and ground state.", "In our tests on five chlorides and bromides, the gap in r²SCAN with a U was up to 1.5 eV too narrow.", "r²SCAN+U+rVV10 can choose the wrong magnetic order, or give one to a crystal that really has none.", "With a U, an order of the d orbitals can distort a crystal far more than it really does."], "caution": "The crystal's structure or ground state is in some doubt; see the notes after the results.", "structure": {"cell": {"a": 12.105, "b": 7.058, "c": 8.674, "beta": 90.51}, "sites": [["K", "2a", 0, 0, 0], ["K", "4i", 0.3318, 0, 0.3489], ["Na", "2c", 0, 0, 0.5], ["V", "4i", 0.3351, 0, 0.837], ["Cl", "2b", 0, 0.5, 0], ["Cl", "4e", 0.25, 0.25, 0], ["Cl", "4i", 0.1735, 0, 0.6821], ["Cl", "8j", 0.0861, 0.2591, 0.3194]], "relaxed_in": "r²SCAN+U+rVV10 (U = 1 eV on V)", "starting_structure": "a calculated one from the Alexandria database"}, "values": {"mean_charges_e": {"K": 0.9, "Na": 0.87, "V": 1.64, "Cl": -0.76}, "mean_basin_volumes_Å3": {"K": 22.6, "Na": 8.0, "V": 10.0, "Cl": 30.5}}, "ground_state": {"method": "r²SCAN+U+rVV10", "program": "our DFT code", "energy_above_hull_meV_per_atom": 40, "magnetic_order": "antiferromagnetic", "kind_of_order_is_decided_in_this_method": false}, "notes_on_the_results": {"notes": ["The remaining notes are on the crystal's structure and ground state.", "The crystal's relaxation began in space group P-3m1 with 15 atoms in the primitive cell, and didn't keep that symmetry.", "The magnetic order is undecided, since a last start reached a state below the one that is given, and no other orders were tried there.", "Relaxed from bonds that are long and short in turn from ion to ion, which the starting structure's symmetry forbids, the crystal reaches a state with parallel spins that lies 41 meV per V below the state that is given. That shifts atoms by up to 0.54 Å, and the gain includes any tilts or other moves that come with it. So it would distort, and the values are the undistorted crystal's."]}, "run_times": {"this_property": ["Our DFT code, r²SCAN+U+rVV10 single point with Bader charges (30 atoms, 144 k-points, spin-polarised): 2.4 min on 16 vCPUs (Intel Xeon)."]}}